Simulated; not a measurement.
{"formula": "SrCaO2", "space_group": "I4_1/amd", "property": "doping limits", "method": {"name": "r²SCAN supercells of the charged native defects, at one k-point, corrected for their size, and set against HSE06's band edges", "program": "VASP 6.6.1, with our DFT code for the band edges and the permittivity, and pydefect 0.10.1 for the correction", "known_error": "Where two crystals' limits differed by 0.75 eV or more, the one with the lower value had reached the higher measured carrier density in 26 of 26 p-type pairs, mostly against three oxides, and 36 of 47 n-type ones, and in wide gaps the limits can be too hopeful by 0.7 eV or more."}, "notes": ["The limits are from vacancies of Sr, Ca and O; interstitial Sr, Ca and O; the antisites O on Sr, O on Ca, Sr on O and Ca on O. Net charges are in brackets, with any spin. With its electrons paired, each is taken at its usual charges, or, if it has none, at growing charges of both signs, up to one that is too great for it, and beyond 4 only as far as its ions' full charges lead. Unpaired electrons are tried where one of those states has a level for them. A listed state needn't be the defect's stable one anywhere in the gap, and at a high charge may include carriers that the host traps beside it. The supercell has 64 atoms, and its images lie 10.0 Å apart. There, at one mean-value k-point, away from Γ, VASP relaxed 55 defect structures with PBEsol, and then, with r²SCAN, each defect's best at each charge that it held. A relaxation stops, often at its first step in the second functional, once it is predicted to gain under 4 meV more in the first or 8 meV in the second, and that gain is counted. One that runs out of steps may have up to 50 meV left. The size correction (after Kumagai and Oba) uses a static permittivity of 16 to 22 by axis.", "A limit is the Fermi level at which the first of these native defects costs nothing, and says nothing of whether a dopant dissolves or is shallow.", "The remaining notes are on the crystal's structure and ground state.", "The gap in r²SCAN is typically 20 to 30% too narrow, by our tests."], "caution": "Some of these results are doubtful; see the notes after them.", "values": {"host_band_gap_eV": 5.02, "p_type_limit_above_valence_band_eV": 0.19, "n_type_limit_below_conduction_band_eV": -0.02, "growth_for_these_limits": "the best for each doping", "are_only_lower_bounds": true}, "structure": {"origin_choice": 2, "cell": {"a": 5, "c": 9.926}, "sites": [["Sr", "4a", 0, 0.75, 0.125], ["Ca", "4b", 0, 0.25, 0.375], ["O", "8e", 0, 0.25, 0.1351]], "relaxed_in": "r²SCAN", "starting_structure": "a calculated one from the Alexandria database"}, "ground_state": {"method": "r²SCAN", "program": "our DFT code", "energy_above_hull_meV_per_atom": 35, "magnetic_order": "none"}, "notes_on_the_results": {"notes": ["Aligned by the mean electrostatic potential, HSE06's valence-band top lies 0.73 eV below r²SCAN's, and its conduction-band bottom 0.35 eV above r²SCAN's, whose gap is 3.94 eV with the supercell's settings. The chemical potentials are bounded by the crystal's competing phases, calculated in our DFT code with r²SCAN at 0 K, and by O₂ at 1000 K and 1 bar, with free energies from CODATA and the NIST-JANAF tables. Any lower form of its own formula is ignored. These energies put the crystal 35 meV per atom above its competing phases of other formulas, so it is taken as level with them, which narrows the chemical potentials' range or fixes them.", "p-type limit: 0.19 eV, counted from the valence-band top into the gap. With the Fermi level there, the O vacancy (2+) costs nothing. This is with chemical potentials, counted from the elements at 0 K, of −4.85 eV for Sr, −5.34 eV for Ca and −1.10 eV for O, in equilibrium with O₂ gas at 1000 K and 1 bar, solid CaO from the Materials Project and solid SrO from the Materials Project.", "In that growth, with the Fermi level at the valence-band top, the formation energies, in the order in which the donors would pin it, are −0.39 eV for the O vacancy (2+), 3.57 eV for Ca on O (4+), 3.68 eV for Sr on O (4+), 2.63 eV for interstitial Ca (2+), 5.16 eV for Ca on O (3+, spin 1/2), 5.17 eV for Sr on O (3+, spin 1/2), 3.80 eV for interstitial Sr (2+), 1.95 eV for the O vacancy (+, spin 1/2), 4.01 eV for O on Sr (+, spin 1/2), 8.19 eV for Ca on O (2+) and 8.74 eV for Sr on O (2+). Around the O vacancy (2+), its 3 nearest Ca (at first 2.38 to 2.50 Å away) move about 0.2 Å outwards, and its 3 nearest Sr (at first 2.50 to 2.58 Å away) move about 0.15 Å outwards.", "n-type limit: −0.02 eV, counted from the conduction-band bottom into the gap, and so inside the band. Only with the Fermi level there would the Ca vacancy (2−) cost nothing. In a gap this wide, the error in that edge leaves it open whether n-type doping is hindered. This is with chemical potentials, counted from the elements at 0 K, of 0.00 eV for Sr, −0.49 eV for Ca and −5.95 eV for O, in equilibrium with elemental Sr, solid CaO from the Materials Project and solid SrO from the Materials Project.", "In that growth, with the Fermi level at the conduction-band bottom, the formation energies, in the order in which the acceptors would pin it, are 0.03 eV for the Ca vacancy (2−), 0.36 eV for the Sr vacancy (2−), 3.78 eV for O on Ca (4−), 3.96 eV for O on Sr (4−), 2.75 eV for interstitial O (2−), 4.92 eV for O on Ca (3−, spin 1/2), 5.35 eV for O on Sr (3−, spin 1/2), 10.23 eV for Ca on O (4−), 10.54 eV for Sr on O (4−), 6.25 eV for O on Ca (2−), 9.70 eV for Sr on O (3−, spin 1/2), 9.81 eV for Ca on O (3−, spin 1/2), 6.79 eV for O on Sr (2−), 4.11 eV for the Sr vacancy (−, spin 1/2), 9.34 eV for Sr on O (2−), 4.68 eV for the Ca vacancy (−, spin 1/2), 9.48 eV for Ca on O (2−), 4.77 eV for interstitial O (−, spin 1/2), 9.72 eV for Sr on O (−, spin 1/2), 9.83 eV for O on Ca (−, spin 1/2) and 10.27 eV for O on Sr (−, spin 1/2). Where a defect costs more at a greater charge, by these energies it never takes that charge with the Fermi level in the gap. Around the Ca vacancy (2−), its 6 nearest O (at first 2.38 to 2.50 Å away) move about 0.25 Å outwards.", "HSE06 often falls short in a gap this wide. DD-RSH-CAM, a hybrid whose exact exchange follows the crystal's screening in r²SCAN, puts the band edges 6.7 eV apart, by our DFT code and without spin–orbit coupling. In oxides that is often 0.5 eV or more too wide. With its edges in place of HSE06's, the same defects would give a p-type limit of 1.27 eV and an n-type limit of 0.58 eV. In our tests on four oxides and nitrides, published n-type limits lay within about 0.2 eV of DD-RSH-CAM's, and three p-type ones between the two hybrids'.", "O on Sr (2+), O on Ca (2+) and O on Ca (+) are left out, since each doesn't hold that charge here, and takes electrons from the valence band or from distant atoms. Ca on O (−) is left out, since it doesn't hold that charge here, and gives electrons to the conduction band or to distant atoms. Whether a defect holds a charge was tested only in PBEsol or r²SCAN, so a state that is left out might be held with the Fermi level between r²SCAN's band edge and HSE06's. Both limits lie beyond r²SCAN's own band edges, so such a state could pin the Fermi level sooner. A hole or an electron in a wide orbital that is made of a band's own states is taken to move with that band's edge from r²SCAN to HSE06. The formation energies above include that change, which is 0.73 eV for the Ca vacancy (−, spin 1/2) and 1.39 eV for Ca on O (2−).", "A self-trapped hole in the perfect crystal, which isn't counted here, costs nothing with the Fermi level 0.45 eV above the valence-band top, so by this method it pins the Fermi level there first.", "The remaining notes are on the crystal's structure and ground state.", "Another structure of this formula, one from Alexandria in space group R-3m, lies 6 meV per atom below the crystal."]}, "run_times": {"this_property": ["Our DFT code, r²SCAN single point (8 atoms, 75 k-points): 4 s on 4 vCPUs (AMD EPYC).", "Our DFT code, HSE06 single point with band energies (8 atoms, 75 k-points, bands at 1 k-point): 17 s on 16 vCPUs (AMD EPYC).", "Our DFT code, r²SCAN single point with band energies (8 atoms, 147 k-points, bands at 4 k-points): 5 s on 4 vCPUs (AMD EPYC).", "Our DFT code, r²SCAN DFPT Γ-point phonons, permittivity and Born charges with their ground state (8 atoms, 75 k-points, further k-points of its own for the field's response): 26 s on 4 vCPUs (AMD EPYC).", "pydefect, finite-size charge corrections, 88 runs: 2 to 3 s each on 4 vCPUs, summing to 3.3 min.", "Our DFT code, r²SCAN DFPT permittivity and Born charges with their ground state (8 atoms, 75 k-points, further k-points of its own for the field's response): 15 s on 4 vCPUs (AMD EPYC).", "Our DFT code, RPA@r²SCAN dielectric matrix at one q-point with its ground state (8 atoms, 9 k-points, 1,114 empty bands, 150 eV screening cutoff): 16 s on 16 vCPUs (AMD EPYC).", "Our DFT code, DD-RSH-CAM single point (8 atoms, 75 k-points): 10 s on 16 vCPUs (AMD EPYC).", "Our DFT code, DD-RSH-CAM's screened stand-in single point with band energies (8 atoms, 75 k-points, bands at 1 k-point): 13 s on 16 vCPUs (AMD EPYC).", "Its runs, timed or not, include those on the perfect crystal, and any on an element, but not those behind its hull of competing phases."]}}